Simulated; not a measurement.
{"formula": "Na3CeCr2Se6", "space_group": "C2/m", "property": "band gap", "method": {"name": "HSE06, without phonons or spin–orbit coupling", "program": "dft", "known_error": "In our tests on 44 magnetic insulators of 3d metals, HSE06 missed the measured gap, mostly an edge of absorption, by 0.7 eV on average, and was usually too wide."}, "notes": ["The least direct gap is taken within one spin.", "HSE06's band edges were sought on its k-mesh, at points where the ground state's bands lie at or near their edges, and where its own levels pointed to a narrower gap. So a place that symmetry doesn't fix is usually taken from those bands, and is only rough.", "HSE06 can open a false gap in a magnetic chalcogenide, pnictide or intermetallic compound of V, Cr, Fe, Co or Ni that is really a metal, or make a real gap far too wide: in one of our tests three times the measured one.", "Coordinates of k are in the reciprocal axes of the conventional cell.", "The remaining notes are on the crystal's structure and ground state.", "r²SCAN leaves the 4f electron of trivalent Ce at the Fermi level, which can make an insulator a metal. A partly filled 4f shell has several states in r²SCAN, and a calculation can end in one that is up to 0.1 eV per atom above the lowest.", "Without a U, r²SCAN can turn an insulating sulfide or selenide with moments into a metal, as r²SCAN did GaV₄S₈ in our tests, though most such metals had no gap in HSE06 either.", "r²SCAN can give a metal moments that are too large, or that the real one lacks, and can choose the wrong order."], "caution": "The crystal's structure or ground state is in some doubt; see the notes after the results.", "values": {"band_gap_eV": 1.58, "gap_type": "indirect", "valence_top_at": "Γ", "conduction_bottom_at": "near k = (0.69, 0.06, −0.29)", "least_direct_gap_eV": 2.01, "least_direct_gap_at": "Γ"}, "structure": {"cell": {"a": 6.786, "b": 11.791, "c": 7.298, "beta": 108.51}, "sites": [["Na", "2a", 0, 0, 0], ["Na", "4g", 0, 0.3409, 0], ["Ce", "2d", 0, 0.5, 0.5], ["Cr", "4h", 0, 0.1678, 0.5], ["Se", "4i", 0.2037, 0, 0.7152], ["Se", "8j", 0.2423, 0.1848, 0.2856]], "relaxed_in": "r²SCAN", "starting_structure": "a calculated one from the Alexandria database"}, "ground_state": {"method": "r²SCAN", "program": "dft", "energy_above_hull_meV_per_atom": 54, "band_gap_eV": 0.0, "magnetic_order": "ferromagnetic", "kind_of_order_is_decided_in_this_method": false}, "notes_on_the_results": {"notes": ["Both edges belong to the majority spin.", "The structure was relaxed as a metal's, since r²SCAN leaves it no gap.", "The remaining notes are on the crystal's structure and ground state.", "The magnetic order is undecided, since the lowest states are too close to rank with confidence.", "The ground state's Fermi level lies about 0.1 eV above a gap of about 1.1 eV, with 1 electron between them for every 12 atoms."]}, "run_times": {"this_property": ["HSE06 single point with band energies (12 atoms, 4×4×4 k-mesh, bands at 3 k-points, spin-polarised): 38 min on 16 vCPUs (Intel Xeon)."]}}